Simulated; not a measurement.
{"pair": "Se–Nb", "atomic_numbers": [34, 41], "series": ["Short-range repulsion between Se and another atom", "Short-range repulsion between Nb and another atom"], "about": "The energy of two neutral atoms as they're pushed together, over that of the separate atoms in the same method. It sets how an ion scatters and slows in plasma etching, sputtering and implantation. Each value is that of the lowest electronic state found with the nuclei at rest. A real collision can be too fast to stay in that state, and can eject electrons, and in a solid the neighbours change the last few eV.", "method": "All-electron calculations in PySCF, spin-unrestricted, with scalar relativity (spin-free X2C), Gaussian nuclei, density fitting and no spin–orbit coupling. The basis is Dyall's uncontracted all-electron triple-zeta one, to which we added even-tempered diffuse functions, and d and f functions in its gaps. It has no counterpoise correction. Of the functionals, r²SCAN is the main one, and only ωB97M-V has a term for dispersion.", "search": "At each distance r²SCAN searched the spins and the numbers of filled σ, π, δ and φ orbitals, in the like double-zeta basis, with real orbitals and the symmetry C2v. It moved one electron at a time, tried the neighbouring distances' configurations and orbitals, and tried opposite spins on the two atoms. The other methods ranked up to twelve of its configurations within 2 eV of its lowest, in that basis. Its own lowest few and each of theirs were then run in the triple-zeta basis, where each method gives its lowest. They all start from r²SCAN's orbitals, so they can miss a state that it puts higher or lacks, as where Hartree–Fock would part the two spins further, or slide into another of the same symmetry. No solution's stability was tested, so one may be a saddle point, and too high. For each free atom, up to eight within 2 eV were run in every method. A d-block atom was also run from every high-spin filling of its s and d orbitals, and of their hybrids. Under about 100 eV, Hartree–Fock then made a like search of its own for the pair, and gives the lower of its two results. MP2 and CCSD(T) weren't run on that search's states.", "correlated_methods": "CCSD(T) is unrestricted MP2 in the triple-zeta basis, plus the difference between CCSD(T) and MP2 in the double-zeta one, without its highest empty orbitals. For the pair it's the lowest over the configurations that are lowest in r²SCAN, ωB97M-V or MP2. A run with an amplitude over 0.6 has broken down, and isn't counted, for the pair or for an atom. CCSD(T) also needs the same Hartree–Fock determinant in both bases. So under 100 eV it isn't given where a jump in the difference between their MP2 correlation energies suggests otherwise, as at about 0.2% of points. MP2 and CCSD(T) correlate the outer 29 of the 75 electrons, and are given only at distances where a gap still lies between those and the rest. In MP2 tests of four heavy pairs that freeze shallow shells, that raised the repulsion by up to 4% at 20 to 110 eV, and by up to 16% at a few eV.", "formulas": "ZBL, Kr–C and Molière aren't calculations of this pair. They're the general screened Coulomb formulas that simulators of sputtering and implantation use, with the last two on Firsov's screening length, as in SDTrimSP's manual (Mutzke et al., report IPP 2019-02).", "numerical_checks": "A sample of 89 pairs was searched again, about twice as widely. Atoms with open d shells are the hardest to search, and there is one such atom in 39 of those pairs, and two in 14. Of the sample's 1845 distances, the second search was over 0.05 eV lower at 5 (at worst by 0.08 eV, for Mg–La at 2.2 Å, or 4% of its energy of 2.11 eV), and the first at 4 (at worst by 0.12 eV, for Br–Zr at 2 Å, or 7.1% of its energy of -1.67 eV). At 24 test geometries of 12 pairs, a much finer grid, exact integrals on the same density, and dropping fewer nearly dependent functions each moved r²SCAN's repulsion by at most 0.004 eV, and at most 0.7%.", "lab_check": "This sort of pair hasn't been checked against measurements, which we have only for pairs of noble gases. Pairs of noble gases missed our check against 26 curves of 14 pairs, which were fitted to the scattering of fast beams between 1954 and 1974, and mostly come from one review (Leonas, Sov. Phys. Usp. 15, 266 (1973)). At the middles of those curves, from 0.4 to 78 eV, r²SCAN's closest approach is off by a mean 5.4% (the mark was 5%, the signed mean is +3.7% and the worst 13%), CCSD(T)'s by 5.4% and the ZBL formula's by 9.7%. In its changes between pairs, of a mean 0.61 Å, r²SCAN is off by 21% (the mark was a third), with the right sign in 219 of the 222 over 0.1 Å.", "doubts": ["Some of these results are doubtful; see the notes after them."], "free_atoms_in_r²SCAN": {"Se": {"spin": 2, "highest_filled_level_eV": -5.98}, "Nb": {"spin": 5, "highest_filled_level_eV": -3.62}}, "energies_eV": [{"distance_Å": 0.3, "r²SCAN": 8803.4, "LDA": 8781.7, "PBE0": 8798.4, "ωB97M-V": 8803.2, "Hartree–Fock": 8814.5, "ZBL": 8891.3, "Kr–C": 8636.3, "Molière": 9067.4}, {"distance_Å": 0.35, "r²SCAN": 5904.9, "LDA": 5886.2, "PBE0": 5900.9, "ωB97M-V": 5905.1, "Hartree–Fock": 5916.8, "ZBL": 5981.1, "Kr–C": 5818.9, "Molière": 6377.3}, {"distance_Å": 0.4, "r²SCAN": 4094.6, "LDA": 4079.2, "PBE0": 4091.4, "ωB97M-V": 4094.9, "Hartree–Fock": 4103.9, "MP2": 4098.5, "CCSD(T)": 4099.7, "ZBL": 4162.8, "Kr–C": 4046.2, "Molière": 4628.1}, {"distance_Å": 0.45, "r²SCAN": 2961.6, "LDA": 2949.1, "PBE0": 2959.3, "ωB97M-V": 2962.3, "Hartree–Fock": 2969.9, "MP2": 2964.9, "CCSD(T)": 2966.2, "ZBL": 2977.5, "Kr–C": 2885.9, "Molière": 3434.9}, {"distance_Å": 0.5, "r²SCAN": 2174.1, "LDA": 2163.3, "PBE0": 2172.8, "ωB97M-V": 2175.0, "Hartree–Fock": 2184.5, "MP2": 2176.4, "CCSD(T)": 2178.1, "ZBL": 2177.6, "Kr–C": 2102.2, "Molière": 2591.7}, {"distance_Å": 0.6, "r²SCAN": 1150.7, "LDA": 1143.4, "PBE0": 1149.8, "ωB97M-V": 1151.2, "Hartree–Fock": 1156.3, "MP2": 1149.9, "CCSD(T)": 1151.2, "ZBL": 1227.1, "Kr–C": 1173.6, "Molière": 1528.0}, {"distance_Å": 0.7, "r²SCAN": 659.6, "LDA": 653.9, "PBE0": 659.2, "ωB97M-V": 660.1, "Hartree–Fock": 664.8, "MP2": 658.5, "CCSD(T)": 659.8, "ZBL": 728.7, "Kr–C": 690.5, "Molière": 930.2}, {"distance_Å": 0.8, "r²SCAN": 405.4, "LDA": 400.5, "PBE0": 405.2, "ωB97M-V": 405.9, "Hartree–Fock": 410.9, "MP2": 404.3, "CCSD(T)": 405.7, "ZBL": 449.9, "Kr–C": 422.4, "Molière": 578.9}, {"distance_Å": 0.9, "r²SCAN": 259.6, "LDA": 255.1, "PBE0": 259.4, "ωB97M-V": 259.9, "Hartree–Fock": 265.5, "MP2": 258.5, "CCSD(T)": 260.0, "ZBL": 286.3, "Kr–C": 266.0, "Molière": 366.1}, {"distance_Å": 1.0, "r²SCAN": 168.8, "LDA": 164.6, "PBE0": 168.6, "ωB97M-V": 169.0, "Hartree–Fock": 174.9, "MP2": 167.7, "CCSD(T)": 169.1, "ZBL": 186.8, "Kr–C": 171.2, "Molière": 234.5}, {"distance_Å": 1.1, "r²SCAN": 110.5, "LDA": 106.6, "PBE0": 110.2, "ωB97M-V": 110.5, "Hartree–Fock": 116.4, "MP2": 109.2, "CCSD(T)": 110.6, "ZBL": 124.5, "Kr–C": 112.0, "Molière": 151.7}, {"distance_Å": 1.2, "r²SCAN": 72.25, "LDA": 69.1, "PBE0": 72.24, "ωB97M-V": 72.53, "Hartree–Fock": 77.13, "MP2": 71.4, "CCSD(T)": 72.49, "ZBL": 84.63, "Kr–C": 74.24, "Molière": 99.01}, {"distance_Å": 1.3, "r²SCAN": 46.6, "LDA": 43.56, "PBE0": 46.38, "ωB97M-V": 46.56, "Hartree–Fock": 50.83, "MP2": 45.47, "CCSD(T)": 46.53, "ZBL": 58.52, "Kr–C": 49.7, "Molière": 65.05}, {"distance_Å": 1.4, "r²SCAN": 28.85, "LDA": 26.31, "PBE0": 28.76, "ωB97M-V": 28.99, "Hartree–Fock": 33.29, "MP2": 27.93, "CCSD(T)": 28.92, "ZBL": 41.11, "Kr–C": 33.54, "Molière": 43.0}, {"distance_Å": 1.5, "r²SCAN": 16.93, "LDA": 14.66, "PBE0": 16.89, "ωB97M-V": 17.16, "Hartree–Fock": 21.16, "MP2": 16.06, "CCSD(T)": 16.98, "ZBL": 29.3, "Kr–C": 22.78, "Molière": 28.56}, {"distance_Å": 1.6, "r²SCAN": 8.927, "LDA": 6.857, "PBE0": 8.924, "ωB97M-V": 9.181, "Hartree–Fock": 12.93, "MP2": 8.069, "CCSD(T)": 8.941, "ZBL": 21.16, "Kr–C": 15.56, "Molière": 19.06}, {"distance_Å": 1.8, "r²SCAN": 0.032, "LDA": -1.722, "PBE0": 0.078, "ωB97M-V": 0.295, "Hartree–Fock": 3.583, "MP2": -0.659, "CCSD(T)": -0.016, "ZBL": 11.43, "Kr–C": 7.349, "Molière": 8.583}, {"distance_Å": 2.0, "r²SCAN": -3.61, "LDA": -5.127, "PBE0": -3.516, "ωB97M-V": -3.316, "Hartree–Fock": -0.418, "MP2": -4.079, "CCSD(T)": -3.684, "ZBL": 6.427, "Kr–C": 3.519, "Molière": 3.914}], "closest_approach": {"about": "The turning point of a head-on collision with that energy in the centre-of-mass frame, by interpolating each method's energies.", "values": [{"energy_eV": 1, "distance_Å": {"r²SCAN": 1.767, "LDA": 1.715, "PBE0": 1.768, "ωB97M-V": 1.775, "Hartree–Fock": 1.89, "MP2": 1.744, "CCSD(T)": 1.766, "ZBL": 2.719, "Kr–C": 2.348, "Molière": 2.353}, "formulas'_errors_in_%_of_r²SCAN's_distance": {"ZBL": 53.9, "Kr–C": 32.9, "Molière": 33.2}, "of_the_methods_but_Hartree–Fock": {"spread_in_%_of_r²SCAN's_distance": 3.4, "against_ZBL": "all stop the atoms closer together"}}, {"energy_eV": 3, "distance_Å": {"r²SCAN": 1.712, "LDA": 1.669, "PBE0": 1.713, "ωB97M-V": 1.718, "Hartree–Fock": 1.818, "MP2": 1.693, "CCSD(T)": 1.711, "ZBL": 2.282, "Kr–C": 2.044, "Molière": 2.068}, "formulas'_errors_in_%_of_r²SCAN's_distance": {"ZBL": 33.3, "Kr–C": 19.4, "Molière": 20.8}, "of_the_methods_but_Hartree–Fock": {"spread_in_%_of_r²SCAN's_distance": 2.9, "against_ZBL": "all stop the atoms closer together"}}, {"energy_eV": 10, "distance_Å": {"r²SCAN": 1.584, "LDA": 1.555, "PBE0": 1.584, "ωB97M-V": 1.588, "Hartree–Fock": 1.648, "MP2": 1.572, "CCSD(T)": 1.584, "ZBL": 1.845, "Kr–C": 1.717, "Molière": 1.761}, "formulas'_errors_in_%_of_r²SCAN's_distance": {"ZBL": 16.5, "Kr–C": 8.4, "Molière": 11.2}, "of_the_methods_but_Hartree–Fock": {"spread_in_%_of_r²SCAN's_distance": 2.1, "against_ZBL": "all stop the atoms closer together"}}, {"energy_eV": 30, "distance_Å": {"r²SCAN": 1.392, "LDA": 1.375, "PBE0": 1.391, "ωB97M-V": 1.393, "Hartree–Fock": 1.424, "MP2": 1.386, "CCSD(T)": 1.393, "ZBL": 1.493, "Kr–C": 1.429, "Molière": 1.488}, "formulas'_errors_in_%_of_r²SCAN's_distance": {"ZBL": 7.2, "Kr–C": 2.6, "Molière": 6.9}, "of_the_methods_but_Hartree–Fock": {"spread_in_%_of_r²SCAN's_distance": 1.3, "against_ZBL": "all stop the atoms closer together"}}, {"energy_eV": 100, "distance_Å": {"r²SCAN": 1.124, "LDA": 1.115, "PBE0": 1.123, "ωB97M-V": 1.124, "Hartree–Fock": 1.137, "MP2": 1.121, "CCSD(T)": 1.124, "ZBL": 1.156, "Kr–C": 1.127, "Molière": 1.198}, "formulas'_errors_in_%_of_r²SCAN's_distance": {"ZBL": 2.9, "Kr–C": 0.3, "Molière": 6.6}, "of_the_methods_but_Hartree–Fock": {"spread_in_%_of_r²SCAN's_distance": 0.8, "against_ZBL": "all stop the atoms closer together"}}, {"energy_eV": 300, "distance_Å": {"r²SCAN": 0.867, "LDA": 0.863, "PBE0": 0.867, "ωB97M-V": 0.867, "Hartree–Fock": 0.871, "MP2": 0.866, "CCSD(T)": 0.867, "ZBL": 0.889, "Kr–C": 0.873, "Molière": 0.944}, "formulas'_errors_in_%_of_r²SCAN's_distance": {"ZBL": 2.6, "Kr–C": 0.7, "Molière": 8.9}, "of_the_methods_but_Hartree–Fock": {"spread_in_%_of_r²SCAN's_distance": 0.4, "against_ZBL": "all stop the atoms closer together"}}, {"energy_eV": 1000, "distance_Å": {"r²SCAN": 0.624, "LDA": 0.623, "PBE0": 0.624, "ωB97M-V": 0.624, "Hartree–Fock": 0.625, "MP2": 0.624, "CCSD(T)": 0.624, "ZBL": 0.638, "Kr–C": 0.629, "Molière": 0.685}, "formulas'_errors_in_%_of_r²SCAN's_distance": {"ZBL": 2.3, "Kr–C": 0.8, "Molière": 9.8}, "of_the_methods_but_Hartree–Fock": {"spread_in_%_of_r²SCAN's_distance": 0.2, "against_ZBL": "all stop the atoms closer together"}}, {"energy_eV": 3000, "distance_Å": {"r²SCAN": 0.448, "LDA": 0.4473, "PBE0": 0.4478, "ωB97M-V": 0.448, "Hartree–Fock": 0.4484, "MP2": 0.4481, "CCSD(T)": 0.4482, "ZBL": 0.4488, "Kr–C": 0.4441, "Molière": 0.4737}, "formulas'_errors_in_%_of_r²SCAN's_distance": {"ZBL": 0.2, "Kr–C": -0.9, "Molière": 5.7}, "of_the_methods_but_Hartree–Fock": {"spread_in_%_of_r²SCAN's_distance": 0.2, "against_ZBL": "all stop the atoms closer together"}}]}, "momentum_transfer_cross_section": {"about": "The classical scattering integral of 1 − cos θ over the impact area, at that energy in the centre-of-mass frame, by our own quadrature. A calculated curve counts only where it's positive, so the pair's attraction is left out. The nuclear stopping is the energy that the moving atom loses to one at rest, integrated over the impact area, and so is that area times half its loss in a head-on collision. It's for the elements' mean masses, and leaves out electronic stopping.", "values": [{"energy_eV": 100, "area_Å²": {"r²SCAN": 4.63, "LDA": 4.55, "PBE0": 4.62, "ωB97M-V": 4.63, "Hartree–Fock": 4.74, "MP2": 4.6, "CCSD(T)": 4.63, "ZBL": 4.9, "Kr–C": 4.62, "Molière": 5.14}, "formulas'_errors_in_%_of_r²SCAN's_area": {"ZBL": 5.8, "Kr–C": -0.2, "Molière": 11.1}, "nuclear_stopping": {"Se on Nb": {"energy_in_the_laboratory_eV": 185, "eV_Å²": {"r²SCAN": 425.0, "ZBL": 450.0}}, "Nb on Se": {"energy_in_the_laboratory_eV": 218, "eV_Å²": {"r²SCAN": 500.0, "ZBL": 529.0}}}}, {"energy_eV": 300, "area_Å²": {"r²SCAN": 2.87, "LDA": 2.84, "PBE0": 2.86, "ωB97M-V": 2.87, "Hartree–Fock": 2.9, "MP2": 2.86, "CCSD(T)": 2.87, "ZBL": 2.97, "Kr–C": 2.86, "Molière": 3.3}, "formulas'_errors_in_%_of_r²SCAN's_area": {"ZBL": 3.6, "Kr–C": -0.2, "Molière": 15.2}, "nuclear_stopping": {"Se on Nb": {"energy_in_the_laboratory_eV": 555, "eV_Å²": {"r²SCAN": 790.0, "ZBL": 819.0}}, "Nb on Se": {"energy_in_the_laboratory_eV": 653, "eV_Å²": {"r²SCAN": 930.0, "ZBL": 963.0}}}}, {"energy_eV": 1000, "area_Å²": {"r²SCAN": 1.51, "LDA": 1.51, "PBE0": 1.51, "ωB97M-V": 1.52, "Hartree–Fock": 1.52, "MP2": 1.51, "CCSD(T)": 1.51, "ZBL": 1.59, "Kr–C": 1.54, "Molière": 1.83}, "formulas'_errors_in_%_of_r²SCAN's_area": {"ZBL": 4.9, "Kr–C": 1.9, "Molière": 20.8}, "nuclear_stopping": {"Se on Nb": {"energy_in_the_laboratory_eV": 1850, "eV_Å²": {"r²SCAN": 1390.0, "ZBL": 1460.0}}, "Nb on Se": {"energy_in_the_laboratory_eV": 2176, "eV_Å²": {"r²SCAN": 1640.0, "ZBL": 1720.0}}}}, {"energy_eV": 3000, "area_Å²": {"r²SCAN": 0.809, "LDA": 0.807, "PBE0": 0.809, "ωB97M-V": 0.809, "Hartree–Fock": 0.811, "MP2": 0.81, "CCSD(T)": 0.81, "ZBL": 0.821, "Kr–C": 0.802, "Molière": 0.937}, "formulas'_errors_in_%_of_r²SCAN's_area": {"ZBL": 1.4, "Kr–C": -0.9, "Molière": 15.7}, "nuclear_stopping": {"Se on Nb": {"energy_in_the_laboratory_eV": 5550, "eV_Å²": {"r²SCAN": 2230.0, "ZBL": 2260.0}}, "Nb on Se": {"energy_in_the_laboratory_eV": 6529, "eV_Å²": {"r²SCAN": 2620.0, "ZBL": 2660.0}}}}]}, "electronic_states": {"about": "In r²SCAN. The screening is the energy as a share of the bare nuclei's repulsion. The spin is the excess of electrons with one spin over those with the other, or 2S. Where S² is well over S(S + 1), the determinant mixes several spin states, and its spin needn't be the true ground state's. Other methods' spins are given where their lowest configuration's differs. A dipole is positive if the second atom's end is. The next configuration's energy is over the lowest's, and is given only where one that was run lies within 1 eV. It has to differ in its numbers of σ, π, δ or φ electrons, or of doubly filled orbitals.", "values": [{"distance_Å": 0.3, "screening": 0.132, "electrons": "30 σ, 32 π, 12 δ, 1 φ", "spin": 1, "S²": 0.75, "highest_filled_level_eV": -3.82, "dipole_D": -3.43, "next_configuration_eV": 0.72, "starts_tried": 15}, {"distance_Å": 0.35, "screening": 0.103, "electrons": "28 σ, 35 π, 12 δ", "spin": 1, "S²": 0.75, "highest_filled_level_eV": -4.41, "dipole_D": 0.97, "starts_tried": 10}, {"distance_Å": 0.4, "screening": 0.0816, "electrons": "28 σ, 35 π, 12 δ", "spin": 1, "S²": 0.75, "highest_filled_level_eV": -4.49, "dipole_D": 0.82, "next_configuration_eV": 0.72, "starts_tried": 12}, {"distance_Å": 0.45, "screening": 0.0664, "electrons": "29 σ, 34 π, 12 δ", "spin": 3, "S²": 3.75, "highest_filled_level_eV": -4.83, "dipole_D": -0.98, "next_configuration_eV": 0.59, "starts_tried": 12}, {"distance_Å": 0.5, "screening": 0.0542, "electrons": "31 σ, 32 π, 12 δ", "spin": 1, "S²": 0.75, "highest_filled_level_eV": -3.31, "dipole_D": -0.79, "next_configuration_eV": 0.4, "starts_tried": 8}, {"distance_Å": 0.6, "screening": 0.0344, "electrons": "31 σ, 32 π, 12 δ", "spin": 1, "S²": 0.75, "highest_filled_level_eV": -3.33, "dipole_D": -1.14, "starts_tried": 8}, {"distance_Å": 0.7, "screening": 0.023, "electrons": "31 σ, 32 π, 12 δ", "spin": 1, "S²": 0.75, "highest_filled_level_eV": -3.31, "dipole_D": -1.26, "starts_tried": 6}, {"distance_Å": 0.8, "screening": 0.0162, "electrons": "31 σ, 32 π, 12 δ", "spin": 1, "S²": 0.75, "highest_filled_level_eV": -3.3, "dipole_D": -1.46, "starts_tried": 6}, {"distance_Å": 0.9, "screening": 0.0116, "electrons": "31 σ, 32 π, 12 δ", "spin": 1, "S²": 0.75, "highest_filled_level_eV": -3.33, "dipole_D": -1.57, "starts_tried": 9}, {"distance_Å": 1.0, "screening": 0.00841, "electrons": "31 σ, 32 π, 12 δ", "spin": 1, "S²": 0.75, "highest_filled_level_eV": -3.45, "dipole_D": -1.27, "starts_tried": 15}, {"distance_Å": 1.1, "screening": 0.00605, "electrons": "31 σ, 32 π, 12 δ", "spin": 1, "S²": 0.75, "highest_filled_level_eV": -3.44, "dipole_D": -0.43, "next_configuration_eV": 0.62, "starts_tried": 16}, {"distance_Å": 1.2, "screening": 0.00432, "electrons": "32 σ, 32 π, 11 δ", "spin": 3, "S²": 3.76, "highest_filled_level_eV": -3.36, "dipole_D": -2.19, "spin_in_other_methods": {"LDA": 1, "ωB97M-V": 1, "Hartree–Fock": 5, "CCSD(T)": 1}, "next_configuration_eV": 0.13, "starts_tried": 38}, {"distance_Å": 1.3, "screening": 0.00302, "electrons": "33 σ, 32 π, 10 δ", "spin": 3, "S²": 3.76, "highest_filled_level_eV": -3.36, "dipole_D": -1.01, "spin_in_other_methods": {"Hartree–Fock": 5}, "next_configuration_eV": 0.33, "starts_tried": 40}, {"distance_Å": 1.4, "screening": 0.00201, "electrons": "33 σ, 32 π, 10 δ", "spin": 3, "S²": 3.76, "highest_filled_level_eV": -3.97, "dipole_D": 0.0, "starts_tried": 27}, {"distance_Å": 1.5, "screening": 0.00127, "electrons": "33 σ, 32 π, 10 δ", "spin": 3, "S²": 3.76, "highest_filled_level_eV": -4.03, "dipole_D": 0.81, "next_configuration_eV": 0.84, "starts_tried": 28}, {"distance_Å": 1.6, "screening": 0.000712, "electrons": "33 σ, 32 π, 10 δ", "spin": 3, "S²": 3.76, "highest_filled_level_eV": -3.89, "dipole_D": 1.48, "next_configuration_eV": 0.72, "starts_tried": 27}, {"distance_Å": 1.8, "screening": 2.83e-06, "electrons": "33 σ, 32 π, 10 δ", "spin": 3, "S²": 3.77, "highest_filled_level_eV": -3.93, "dipole_D": 2.55, "next_configuration_eV": 0.75, "starts_tried": 26}, {"distance_Å": 2.0, "screening": -0.00036, "electrons": "33 σ, 32 π, 10 δ", "spin": 3, "S²": 3.79, "highest_filled_level_eV": -4.18, "dipole_D": 3.49, "next_configuration_eV": 0.93, "starts_tried": 25}]}, "convergence_with_the_basis": [{"distance_Å": 0.45, "r²SCAN_eV": {"double_zeta": 2984.6, "triple_zeta": 2961.6, "quadruple_zeta": 2957.9}, "triple_over_quadruple_in_%": 0.1}, {"distance_Å": 0.9, "r²SCAN_eV": {"double_zeta": 260.7, "triple_zeta": 259.6, "quadruple_zeta": 258.4}, "triple_over_quadruple_in_%": 0.5}, {"distance_Å": 1.4, "r²SCAN_eV": {"double_zeta": 29.0, "triple_zeta": 28.85, "quadruple_zeta": 28.73}, "triple_over_quadruple_in_%": 0.4}, {"distance_Å": 1.6, "r²SCAN_eV": {"double_zeta": 9.005, "triple_zeta": 8.927, "quadruple_zeta": 8.882}, "triple_over_quadruple_in_%": 0.5}], "against_VASP": {"about": "How close VASP's PAW files can come. These are other runs than those above: r²SCAN without spin and with Fermi smearing of 0.3 eV, for the pair and its atoms, so that both codes treat spin and occupations alike. The values are free energies. VASP had its PBE-made files, a cubic box of 11 Å and the stated cutoff. Its error is against PySCF with all electrons, and includes those of its frozen cores, its overlapping spheres, its cutoff and its box, and that of PySCF's basis. The box's reached 3.5% in tests with Cs, at 3 eV. VASP's error is given as a percentage only where the all-electron repulsion is over 3 eV. A null is a run that didn't converge or finish, as VASP's may not where its spheres overlap far.", "values": [{"distance_Å": 1.0, "all_electrons_eV": 166.6, "VASP_eV": {"Se and Nb_pv at 400 eV": 109.3, "Se and Nb_sv at 400 eV": 140.5, "Se_sv_GW and Nb_sv_GW at 900 eV": 191.4}, "error_in_%": {"Se and Nb_pv at 400 eV": -34.4, "Se and Nb_sv at 400 eV": -15.7, "Se_sv_GW and Nb_sv_GW at 900 eV": 14.9}}, {"distance_Å": 1.1, "all_electrons_eV": 108.2, "VASP_eV": {"Se and Nb_pv at 400 eV": 75.32, "Se and Nb_sv at 400 eV": 95.21, "Se_sv_GW and Nb_sv_GW at 900 eV": 116.8}, "error_in_%": {"Se and Nb_pv at 400 eV": -30.4, "Se and Nb_sv at 400 eV": -12.0, "Se_sv_GW and Nb_sv_GW at 900 eV": 8.0}}, {"distance_Å": 1.2, "all_electrons_eV": 70.07, "VASP_eV": {"Se and Nb_pv at 400 eV": 52.34, "Se and Nb_sv at 400 eV": 64.04, "Se_sv_GW and Nb_sv_GW at 900 eV": 72.85}, "error_in_%": {"Se and Nb_pv at 400 eV": -25.3, "Se and Nb_sv at 400 eV": -8.6, "Se_sv_GW and Nb_sv_GW at 900 eV": 4.0}}, {"distance_Å": 1.3, "all_electrons_eV": 44.63, "VASP_eV": {"Se and Nb_pv at 400 eV": 36.44, "Se and Nb_sv at 400 eV": 42.3, "Se_sv_GW and Nb_sv_GW at 900 eV": 45.55}, "error_in_%": {"Se and Nb_pv at 400 eV": -18.4, "Se and Nb_sv at 400 eV": -5.2, "Se_sv_GW and Nb_sv_GW at 900 eV": 2.0}}, {"distance_Å": 1.4, "all_electrons_eV": 27.23, "VASP_eV": {"Se and Nb_pv at 400 eV": 24.55, "Se and Nb_sv at 400 eV": 26.64, "Se_sv_GW and Nb_sv_GW at 900 eV": 27.51}, "error_in_%": {"Se and Nb_pv at 400 eV": -9.8, "Se and Nb_sv at 400 eV": -2.1, "Se_sv_GW and Nb_sv_GW at 900 eV": 1.0}}, {"distance_Å": 1.5, "all_electrons_eV": 15.33, "VASP_eV": {"Se and Nb_pv at 400 eV": 15.08, "Se and Nb_sv at 400 eV": 15.31, "Se_sv_GW and Nb_sv_GW at 900 eV": 15.38}, "error_in_%": {"Se and Nb_pv at 400 eV": -1.7, "Se and Nb_sv at 400 eV": -0.1, "Se_sv_GW and Nb_sv_GW at 900 eV": 0.3}}, {"distance_Å": 1.6, "all_electrons_eV": 7.32, "VASP_eV": {"Se and Nb_pv at 400 eV": 7.789, "Se and Nb_sv at 400 eV": 7.377, "Se_sv_GW and Nb_sv_GW at 900 eV": 7.298}, "error_in_%": {"Se and Nb_pv at 400 eV": 6.4, "Se and Nb_sv at 400 eV": 0.8, "Se_sv_GW and Nb_sv_GW at 900 eV": -0.3}}, {"distance_Å": 1.8, "all_electrons_eV": -1.49, "VASP_eV": {"Se and Nb_pv at 400 eV": -1.1, "Se and Nb_sv at 400 eV": -1.498, "Se_sv_GW and Nb_sv_GW at 900 eV": -1.514}}, {"distance_Å": 2.0, "all_electrons_eV": -4.972, "VASP_eV": {"Se and Nb_pv at 400 eV": -4.823, "Se and Nb_sv at 400 eV": -4.998, "Se_sv_GW and Nb_sv_GW at 900 eV": -4.989}}, {"distance_Å": 2.2, "all_electrons_eV": -5.902, "VASP_eV": {"Se and Nb_pv at 400 eV": -5.846, "Se and Nb_sv at 400 eV": -5.925, "Se_sv_GW and Nb_sv_GW at 900 eV": -5.916}}]}, "notes_on_the_results": {"doubts": ["At 1.2 Å a coupled-cluster amplitude is over 0.25, so one determinant describes the pair poorly, and MP2 and CCSD(T) are less sure there."]}, "run_times": ["a free atom's levels in PySCF, in r²SCAN and then Hartree–Fock, to choose its frozen core, 2 runs (1 atoms): 7 to 13 s each on 16 vCPUs (AMD EPYC).", "all-electron runs of a free atom in PySCF: a search of its configurations in r²SCAN, and then LDA, PBE0, ωB97M-V, Hartree–Fock, MP2 and CCSD(T), 2 runs (1 atoms): 25 to 170 s each on 16 vCPUs (AMD EPYC).", "all-electron runs of the pair at each distance in PySCF: a search of its configurations in r²SCAN, and then LDA, PBE0, ωB97M-V, Hartree–Fock, MP2 and CCSD(T) (2 atoms): 4,087 s on 32 vCPUs (Intel Xeon).", "a search of the pair's configurations, in all-electron Hartree–Fock in PySCF (2 atoms): 1,925 s on 16 vCPUs (AMD EPYC).", "all-electron runs of a free atom in PySCF, from each high-spin filling of its s and d orbitals: r²SCAN, LDA, PBE0, ωB97M-V, Hartree–Fock, MP2 and CCSD(T) (1 atoms): 182 s on 16 vCPUs (AMD EPYC).", "all-electron r²SCAN single points without spin in PySCF, of the pair and its atoms (2 atoms): 150 s on 16 vCPUs (Intel Xeon)."]}